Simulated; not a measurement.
{"material": "amorphous Ga₀.₆Si₀.₄O₁.₀₃N₀.₄₄ on GaN", "family": "amorphous insulators on GaN and silicon carbide", "design": {"channel": "GaN", "host": "Ga", "guest": "Si", "share": 0.4, "nitrogen": 0.3}, "what": "one cell of amorphous Ga₀.₆Si₀.₄O₁.₀₃N₀.₄₄", "formula": "Ga30N22O52Si20", "method": "Quenched from the melt with the learned potential PET-MAD, which also gave the vibrations, and relaxed with its cell in r²SCAN (our DFT code). The gap with vibrations is from one snapshot, so its difference from the gap at rest is noisy. A gap is at Γ. It passes over one filled level for every 20 anions, and up to as many empty ones that are spread over fewer than ten atoms. The optical permittivity is from r²SCAN in VASP.", "check_against_measurements": {"summary": "Barriers for holes were compared with 18 photoemission values from three groups, mostly of simple oxides on GaN. A change of insulator within one group's values was 0.63 eV off, against 1.03 eV for predicting no change, but among the metal oxides alone it was hardly better than predicting no change. Barriers for electrons failed the same check (1.6 eV off, no better than no change), and oxynitrides, the interface's own dipole and the other properties are unchecked.", "properties": {"barrier for holes": {"bar": "missed, with an error in a change of 0.63 eV, where 0.5 was allowed and predicting no change gives 1.03", "least_change_taken_as_resolved": "0.65 eV"}}, "failed": {"barrier for electrons": "an error in a change of 1.63 eV, against a bar of 0.50 and 1.60 for predicting no change"}}, "known_limit": "Against 12 measured cases on GaN and SiC, ten of this method's conduction edges were within about 0.8 eV, as often high as low. MgO's was about 3 eV too low, and that of an oxide of Al and Ti 1.5 eV too high. So a change in the barrier for electrons between insulators was no better than predicting none.", "caveats": ["By our own rule, a cell is partly crystallised if its cations' strongest Bragg peak is over half a perfect crystal's. Glassy ones have 0.15 to 0.4 of it, and some lie between.", "The hybrid's gaps of these glasses can miss those of real films by about 2 eV either way. Silica's is 9.9 eV against a measured 8.9 (Afanas'ev and Stesmans, 2000), and MgO's barriers on GaN are 2.3 eV for holes and 0.1 for electrons, against a measured 1.2 and 2.8 (Supardan and colleagues, 2019)."], "quench_ps": 14.1, "partly_crystallised": false, "density_g_cm3": 3.72, "optical_permittivity_zz": 3.155, "gap_ev": {"r2scan": 2.609, "hse06": 3.602, "dielectric_dependent_pbe0": 4.944, "dielectric_dependent_pbe0_with_vibrations": 4.691}, "cations": {"Ga": {"anions_around": 4.0, "median_bond_angstrom": 1.889}, "Si": {"anions_around": 3.95, "median_bond_angstrom": 1.648}}, "largest_force_left_ev_angstrom": 0.039, "structure_from_learned_potential": {"lattice_angstrom": [[11.944, 0.0, 0.0], [0.0, 11.944, 0.0], [0.0, 0.0, 11.944]], "sites_fractional": [["O", 0.1207, 0.8742, 0.3153], ["O", 0.1547, 0.6928, 0.4815], ["O", 0.5647, 0.4776, 0.1161], ["N", 0.3443, 0.923, 0.8725], ["Ga", 0.5442, 0.2619, 0.3382], ["N", 0.9379, 0.415, 0.6788], ["Ga", 0.7355, 0.679, 0.5193], ["O", 0.8645, 0.3508, 0.3883], ["Ga", 0.5563, 0.4814, 0.9696], ["O", 0.1694, 0.6469, 0.2744], ["O", 0.0027, 0.664, 0.6615], ["O", 0.5256, 0.0741, 0.8984], ["Ga", 0.5352, 0.7266, 0.9091], ["N", 0.9312, 0.0166, 0.9247], ["Ga", 0.6771, 0.0492, 0.931], ["O", 0.5399, 0.2354, 0.4867], ["Ga", 0.0057, 0.0163, 0.3143], ["Ga", 0.3036, 0.9294, 0.7218], ["Ga", 0.4614, 0.2115, 0.9277], ["Ga", 0.6361, 0.1518, 0.5619], ["Si", 0.8887, 0.1568, 0.9299], ["Si", 0.4687, 0.7189, 0.636], ["Si", 0.8954, 0.4822, 0.4031], ["Ga", 0.6571, 0.5977, 0.7596], ["O", 0.8343, 0.566, 0.0824], ["Ga", 0.6492, 0.0925, 0.2123], ["Si", 0.8603, 0.815, 0.3367], ["O", 0.2766, 0.0665, 0.2207], ["Ga", 0.3758, 0.3925, 0.8166], ["O", 0.9358, 0.2398, 0.834], ["O", 0.4029, 0.623, 0.2888], ["Ga", 0.7301, 0.8598, 0.1164], ["O", 0.8055, 0.8119, 0.9785], ["N", 0.1961, 0.6504, 0.9328], ["Si", 0.3178, 0.377, 0.369], ["O", 0.2165, 0.4341, 0.2901], ["Si", 0.6238, 0.3311, 0.7612], ["Ga", 0.0409, 0.5105, 0.6182], ["O", 0.5091, 0.8536, 0.3921], ["N", 0.659, 0.9975, 0.5627], ["O", 0.1468, 0.8891, 0.0196], ["O", 0.6738, 0.9738, 0.3115], ["Si", 0.0835, 0.7955, 0.4165], ["Ga", 0.1465, 0.0294, 0.5332], ["N", 0.6015, 0.7964, 0.1882], ["O", 0.0669, 0.0185, 0.1696], ["O", 0.0908, 0.8768, 0.5311], ["N", 0.6876, 0.2323, 0.2738], ["O", 0.159, 0.1356, 0.9574], ["O", 0.9007, 0.3642, 0.1536], ["N", 0.7998, 0.5376, 0.4886], ["Ga", 0.1559, 0.5546, 0.3925], ["Si", 0.3082, 0.5181, 0.6015], ["O", 0.1135, 0.2805, 0.7111], ["O", 0.2838, 0.2516, 0.3947], ["N", 0.4469, 0.3838, 0.3175], ["O", 0.3748, 0.6354, 0.589], ["O", 0.4119, 0.7026, 0.9948], ["N", 0.437, 0.9772, 0.0861], ["Si", 0.6245, 0.84, 0.3227], ["N", 0.5383, 0.3451, 0.8743], ["Si", 0.3167, 0.6047, 0.9868], ["Ga", 0.2197, 0.8131, 0.9008], ["Si", 0.2922, 0.6651, 0.2209], ["O", 0.9209, 0.5372, 0.2816], ["Si", 0.9641, 0.246, 0.1686], ["O", 0.2976, 0.5622, 0.1173], ["N", 0.2019, 0.8144, 0.7448], ["Ga", 0.0639, 0.0213, 0.0118], ["O", 0.85, 0.8147, 0.2014], ["O", 0.5108, 0.6746, 0.7593], ["N", 0.242, 0.0573, 0.6514], ["O", 0.9631, 0.7369, 0.3888], ["N", 0.7339, 0.7779, 0.397], ["N", 0.3178, 0.2492, 0.847], ["O", 0.3922, 0.5053, 0.9224], ["Si", 0.8051, 0.2339, 0.3524], ["O", 0.215, 0.3541, 0.0206], ["Ga", 0.1897, 0.1669, 0.3104], ["Ga", 0.1932, 0.9088, 0.1768], ["Ga", 0.4728, 0.5037, 0.2275], ["Si", 0.9008, 0.6963, 0.7483], ["O", 0.4307, 0.8519, 0.6313], ["N", 0.3077, 0.799, 0.1852], ["O", 0.6409, 0.2137, 0.7064], ["Ga", 0.7951, 0.6528, 0.9699], ["Si", 0.2517, 0.2299, 0.9813], ["O", 0.6975, 0.0129, 0.0851], ["Ga", 0.7673, 0.0015, 0.4501], ["O", 0.9155, 0.8266, 0.7852], ["N", 0.6473, 0.6102, 0.9196], ["Ga", 0.8032, 0.4699, 0.6298], ["O", 0.7858, 0.1612, 0.4679], ["O", 0.1857, 0.5422, 0.6514], ["O", 0.9206, 0.6275, 0.8705], ["Ga", 0.1326, 0.7512, 0.632], ["Si", 0.0094, 0.339, 0.7774], ["O", 0.3798, 0.43, 0.6722], ["Ga", 0.2215, 0.1805, 0.7386], ["O", 0.0493, 0.5115, 0.0955], ["N", 0.7793, 0.6606, 0.6839], ["Si", 0.9223, 0.4977, 0.1524], ["O", 0.4947, 0.1316, 0.2375], ["O", 0.9519, 0.1874, 0.0488], ["Si", 0.3932, 0.0939, 0.1516], ["O", 0.0959, 0.2674, 0.2049], ["Ga", 0.4537, 0.8374, 0.1568], ["O", 0.0559, 0.4263, 0.8701], ["O", 0.584, 0.7244, 0.5644], ["O", 0.7553, 0.1799, 0.9331], ["Ga", 0.5505, 0.8953, 0.5336], ["N", 0.3709, 0.1967, 0.0555], ["N", 0.0953, 0.1002, 0.4099], ["Ga", 0.0686, 0.5615, 0.9327], ["Ga", 0.1626, 0.4111, 0.1475], ["O", 0.562, 0.8704, 0.9386], ["O", 0.283, 0.4714, 0.4724], ["O", 0.7402, 0.9588, 0.8282], ["Si", 0.4546, 0.9576, 0.9471], ["O", 0.9033, 0.1737, 0.2687], ["N", 0.6703, 0.4486, 0.7098], ["N", 0.8924, 0.944, 0.3859], ["O", 0.0282, 0.4927, 0.4596], ["Si", 0.8532, 0.9065, 0.8769]]}, "structure_after_r2scan": {"lattice_angstrom": [[11.875, 0.018, -0.112], [0.018, 11.893, -0.15], [-0.112, -0.15, 11.994]], "sites_fractional": [["O", 0.1192, 0.8739, 0.3153], ["O", 0.1554, 0.6932, 0.4823], ["O", 0.5636, 0.4841, 0.1192], ["N", 0.3459, 0.9226, 0.8701], ["Ga", 0.5433, 0.2636, 0.3372], ["N", 0.9373, 0.4124, 0.6764], ["Ga", 0.7332, 0.6776, 0.5156], ["O", 0.87, 0.3487, 0.388], ["Ga", 0.5604, 0.485, 0.9732], ["O", 0.1689, 0.6483, 0.2778], ["O", 0.0018, 0.6604, 0.6612], ["O", 0.5258, 0.0762, 0.9012], ["Ga", 0.5365, 0.7287, 0.9107], ["N", 0.9324, 0.0165, 0.9212], ["Ga", 0.6779, 0.0464, 0.9321], ["O", 0.5389, 0.2375, 0.485], ["Ga", 0.0039, 0.0142, 0.314], ["Ga", 0.3045, 0.9277, 0.72], ["Ga", 0.4642, 0.2155, 0.9319], ["Ga", 0.6333, 0.1522, 0.5606], ["Si", 0.889, 0.1567, 0.9267], ["Si", 0.47, 0.7203, 0.6351], ["Si", 0.8955, 0.4817, 0.4024], ["Ga", 0.6559, 0.5957, 0.7607], ["O", 0.8313, 0.5634, 0.0805], ["Ga", 0.6466, 0.0915, 0.213], ["Si", 0.8588, 0.8123, 0.3354], ["O", 0.274, 0.0679, 0.2161], ["Ga", 0.3753, 0.3951, 0.8212], ["O", 0.9351, 0.2405, 0.834], ["O", 0.4022, 0.626, 0.2988], ["Ga", 0.7281, 0.8596, 0.1157], ["O", 0.8076, 0.8131, 0.9776], ["N", 0.1971, 0.6533, 0.9375], ["Si", 0.3194, 0.378, 0.3686], ["O", 0.2165, 0.4353, 0.2902], ["Si", 0.6214, 0.3312, 0.7617], ["Ga", 0.0427, 0.5049, 0.6184], ["O", 0.5082, 0.8525, 0.39], ["N", 0.6599, 0.9983, 0.5602], ["O", 0.1496, 0.8917, 0.0178], ["O", 0.6716, 0.9729, 0.3102], ["Si", 0.0843, 0.7947, 0.4145], ["Ga", 0.1484, 0.0305, 0.5303], ["N", 0.5996, 0.7953, 0.1837], ["O", 0.0626, 0.0163, 0.1694], ["O", 0.0902, 0.8786, 0.5298], ["N", 0.6864, 0.2336, 0.2733], ["O", 0.1599, 0.1363, 0.9588], ["O", 0.8966, 0.3624, 0.1532], ["N", 0.7968, 0.5356, 0.4858], ["Ga", 0.1568, 0.5549, 0.3933], ["Si", 0.3103, 0.5157, 0.6046], ["O", 0.1118, 0.2756, 0.7098], ["O", 0.2866, 0.2522, 0.3925], ["N", 0.4474, 0.3867, 0.3163], ["O", 0.3764, 0.633, 0.5906], ["O", 0.4155, 0.7106, 0.0009], ["N", 0.4362, 0.9765, 0.0847], ["Si", 0.6219, 0.8389, 0.3191], ["N", 0.5394, 0.3483, 0.8765], ["Si", 0.3193, 0.6104, 0.993], ["Ga", 0.2209, 0.8147, 0.8985], ["Si", 0.2927, 0.669, 0.2281], ["O", 0.9183, 0.5358, 0.2819], ["Si", 0.9606, 0.244, 0.1688], ["O", 0.3047, 0.5677, 0.1216], ["N", 0.2047, 0.8109, 0.7429], ["Ga", 0.065, 0.0238, 0.0119], ["O", 0.8481, 0.8099, 0.2005], ["O", 0.5135, 0.6805, 0.7587], ["N", 0.2461, 0.0564, 0.6491], ["O", 0.963, 0.7352, 0.3872], ["N", 0.7323, 0.7758, 0.3942], ["N", 0.3184, 0.2514, 0.8502], ["O", 0.3946, 0.512, 0.9253], ["Si", 0.8053, 0.2335, 0.3516], ["O", 0.2162, 0.3565, 0.024], ["Ga", 0.1895, 0.166, 0.3104], ["Ga", 0.1912, 0.909, 0.1768], ["Ga", 0.4691, 0.507, 0.2286], ["Si", 0.9014, 0.6916, 0.7491], ["O", 0.4309, 0.8529, 0.6284], ["N", 0.3064, 0.8015, 0.1905], ["O", 0.6338, 0.2116, 0.7068], ["Ga", 0.7983, 0.6534, 0.9697], ["Si", 0.253, 0.2316, 0.9822], ["O", 0.6997, 0.0135, 0.0858], ["Ga", 0.7672, 0.0028, 0.4483], ["O", 0.9152, 0.8232, 0.7853], ["N", 0.6484, 0.6114, 0.9198], ["Ga", 0.8021, 0.4739, 0.6293], ["O", 0.786, 0.1629, 0.4659], ["O", 0.1876, 0.5385, 0.6536], ["O", 0.9231, 0.626, 0.8712], ["Ga", 0.1273, 0.7526, 0.6304], ["Si", 0.0085, 0.3372, 0.7754], ["O", 0.3828, 0.4294, 0.6769], ["Ga", 0.2246, 0.1805, 0.7382], ["O", 0.0471, 0.5088, 0.0976], ["N", 0.7792, 0.6528, 0.6842], ["Si", 0.9196, 0.4963, 0.1523], ["O", 0.4927, 0.1311, 0.2402], ["O", 0.9529, 0.1867, 0.0472], ["Si", 0.3919, 0.0943, 0.1506], ["O", 0.0934, 0.2662, 0.2064], ["Ga", 0.4503, 0.8333, 0.1476], ["O", 0.0596, 0.426, 0.8678], ["O", 0.5838, 0.7237, 0.5623], ["O", 0.7549, 0.1787, 0.9307], ["Ga", 0.5509, 0.8945, 0.5316], ["N", 0.3729, 0.1984, 0.0571], ["N", 0.0961, 0.1013, 0.4089], ["Ga", 0.0716, 0.5608, 0.935], ["Ga", 0.1574, 0.406, 0.1502], ["O", 0.5656, 0.8736, 0.939], ["O", 0.2842, 0.4698, 0.4745], ["O", 0.7385, 0.9554, 0.8264], ["Si", 0.4559, 0.96, 0.9467], ["O", 0.9015, 0.171, 0.2662], ["N", 0.6694, 0.446, 0.7089], ["N", 0.8919, 0.9428, 0.3851], ["O", 0.0289, 0.4937, 0.4595], ["Si", 0.8531, 0.905, 0.8763]]}, "run_times": ["r²SCAN and HSE06 on the channel's crystal in our DFT code (4 atoms): 11 s on 16 vCPUs (Intel Xeon).", "melt, quench and vibrations of the glass with PET-MAD, 6 runs (124 atoms): 1,960 to 2,865 s each on 4 vCPUs (AMD EPYC).", "r²SCAN relaxation of the glass in our DFT code, 6 runs (124 atoms): 191 to 854 s each on 16 vCPUs (AMD EPYC, Intel Xeon).", "levels of the glass in our DFT code, once with HSE06 and twice with dielectric-dependent PBE0, 6 runs (124 atoms): 602 to 802 s each on 16 vCPUs (Intel Xeon).", "melt and quench of the insulator on the channel with PET-MAD, 10 runs (312 atoms): 718 to 1,757 s each on 16 vCPUs (AMD EPYC, Intel Xeon).", "r²SCAN relaxation of the stack in our DFT code, 10 runs (402 atoms): 691 to 1,181 s each on 16 vCPUs (AMD EPYC, Intel Xeon)."]}